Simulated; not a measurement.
{"formula": "Na3ReBr8", "space_group": "C222", "property": "magnetic ground state among collinear orders", "method": {"name": "r²SCAN+rVV10", "program": "dft", "known_error": "On oxides and halides that come out as metals without a U in our tests, it told rightly whether a magnet has a net moment or is an antiferromagnet in 25 of 44, and gave moments to 32 of 38 that have no magnetic order. Its competing phases and elements may have used any of our builds. Put on one zero, their energies agreed within 0.13 meV per atom in nine of ten, but about one magnetic run in fifty ended in another state."}, "notes": ["The moments are spins alone, and a site's is that within a sphere whose radius is about 0.4 of its atom's shortest bond. That holds only a third to three quarters of a 4d or 5d ion's spin.", "A label such as Br1 counts that element's sites, in the structure's order.", "The values with spin–orbit coupling rest on a further run, with no atom moved and the spins started along c. All the others leave it out.", "The polarisation is averaged over about 0.1 eV.", "Without a U, r²SCAN+rVV10 can turn an insulating oxide or halide with moments into a metal.", "The magnetic orders were compared without spin–orbit coupling, which is strong on Re, and can change which is lowest.", "r²SCAN+rVV10 can give a metal moments that are too large, or that the real one lacks, and can choose the wrong order."], "caution": "Some of these results are doubtful; see the notes after them.", "values": {"magnetic_order": "ferromagnetic", "kind_of_order_is_decided_in_this_method": true, "net_moment_μB_per_formula_unit": 2.0, "magnetisation_T": 0.066, "site_moments_μB": {"Re": 1.74, "Br1": -0.21, "Br3": 0.03}, "spin_polarisation_at_fermi_level_percent": 99, "whole_band_gap_of_the_insulating_spin_eV": 1.56, "with_spin_orbit": {"sizes_of_spin_moments_μB": {"Re": 1.67}, "net_spin_moment_μB_per_formula_unit": 2.44}, "without_it_on_the_same_k_points": {"sizes_of_spin_moments_μB": {"Re": 1.72}, "net_spin_moment_μB_per_formula_unit": 2.5}, "list_of_orders": [{"order": "parallel spins", "energy_meV_per_magnetic_atom": 0}, {"order": "spins opposed in none of the Re–Re pairs at 6.69 Å and half at 8.66 Å", "energy_meV_per_magnetic_atom": 17.7}, {"order": "spins opposed in none of the Re–Re pairs at 6.69 Å and all at 8.66 Å", "energy_meV_per_magnetic_atom": 30}, {"order": "spins opposed in half of the Re–Re pairs at 6.69 Å and none at 8.66 Å", "energy_meV_per_magnetic_atom": 48}, {"order": "spins opposed in all of the Re–Re pairs at 6.69 Å and none at 8.66 Å", "energy_meV_per_magnetic_atom": 74}]}, "structure": {"cell": {"a": 7.322, "b": 11.208, "c": 8.655}, "sites": [["Na", "2a", 0, 0, 0], ["Na", "4k", 0.25, 0.25, 0.7564], ["Re", "2d", 0, 0, 0.5], ["Br", "4g", 0, 0.2558, 0], ["Br", "4h", 0, 0.2231, 0.5], ["Br", "8l", 0.2425, -0.005, 0.7051]], "relaxed_in": "r²SCAN+rVV10", "starting_structure": "a calculated one from the Alexandria database"}, "ground_state": {"method": "r²SCAN+rVV10", "program": "dft", "energy_above_hull_meV_per_atom": 80}, "notes_on_the_results": {"notes": ["By their coarse meshes of k-points, the list's energies can be several meV off.", "This is the lowest state found from eight collinear starts. The list's distances and energies, per Re, are from rougher runs with fewer k-points, on the structure relaxed from parallel spins. With the full k-points, and relaxed only where that promised a gain, the best other state of short period (spins opposed in none of the pairs at 6.69 Å and all at 8.66 Å) lies 26 meV per Re higher. An order that turns over less often, as with two layers up and two down, or unevenly, as with one spin in four, lies closer to parallel spins, at +12.6 meV per Re with the full k-points, but isn't counted as the best other state. The list leaves out further states, from +53 up.", "The ground state's Fermi level lies about 0.4 eV below a gap of about 1.0 eV, with 1 hole between them for every 12 atoms. It is a half-metal, with its gap in the minority spin."]}}